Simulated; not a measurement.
{"formula": "Pd2ZrAl", "space_group": "P4/mmm", "property": "optical response and colour of a metal", "method": {"name": "r²SCAN", "program": "dft", "known_error": "In our tests on 21 metals, its reflectance near 633 nm missed the measured one by 4 percentage points in the median, but by 19 to 28 in copper, TiN and AuAl₂, and in an earlier test by 38 in VN."}, "notes": ["The spectrum is that of independent particles, without local fields or spin–orbit coupling. The free electrons' damping isn't calculated, but taken as 0.1 eV. The transitions between bands are smeared by 0.1 eV, and their lifetimes, which would smooth peaks and dips, are left out.", "A reflectance is a flat surface's at normal incidence, and the colour is that of its mirror reflection in daylight. They and ε are means over polarisations. The film is free-standing and has that mean ε, and the sunlight is AM1.5G. The sphere is far smaller than the wavelength, and a value for a range is a mean over photon energy. The dip is the lowest clear local minimum from 390 to 750 nm, and its place is only rough.", "These are the figures of the magnetic order that is given, and can change much with that order. The plasma energy and colour can be far off if the moments are false.", "The lowest plasmon is taken as the first energy at which ε₁ rises through zero with an ε₂ under 2, or under 5 if that zero is sharp. The strongest peak of energy loss can lie far higher. Over 8 eV ε₁ often grazes zero, so the plasmon can be many eV wide, and another zero could have counted. Its energy hasn't been tested against measurement."], "caution": "The crystal's structure or ground state is in some doubt; see the notes after the results.", "structure": {"cell": {"a": 3, "c": 7.155}, "sites": [["Pd", "2g", 0, 0, 0.2879], ["Zr", "1c", 0.5, 0.5, 0], ["Al", "1d", 0.5, 0.5, 0.5]], "relaxed_in": "r²SCAN", "starting_structure": "a calculated one from the Open Quantum Materials Database"}, "values": {"unscreened_plasma_energy_of_free_electrons_eV": 5.93, "least_unscreened_plasma_energy_over_polarisations_eV": 4.88, "polarisation_of_plasmon_and_onset": "across c", "lowest_plasmon_eV": 12.6, "interband_onset_eV": null, "reflectance_percent": {"450 nm": 34, "550 nm": 55, "633 nm": 62, "650 nm": 63}, "permittivity_at_633_nm": {"ε1": -7.7, "ε2": 12}, "dip_in_reflectance": {"wavelength_nm": 420, "reflectance_percent": 31}, "interband_ε2": {"0.5 eV": 41, "0.75 eV": 24, "1 eV": 24, "1.25 eV": 27, "1.5 eV": 20, "2 eV": 11, "3 eV": 7.1, "5 eV": 9.4}, "plasmonic_quality_−ε1/ε2_at_633_nm": 0.64, "colour_CIELAB": {"L*": 79, "a*": -2, "b*": 22, "C*": 22}, "sunlight_absorbed_by_an_opaque_piece_percent": 37, "daylight_through_a_10_nm_film_percent": 39, "width_of_hyperbolic_range_eV": 0.0, "absorption_of_a_small_sphere_in_water_um2_per_um3": {"400 to 700 nm": 25, "700 to 1350 nm": 5.1}, "mean_interband_ε2_from_800_to_2500_nm": 26}, "ground_state": {"method": "r²SCAN", "program": "dft", "energy_above_hull_meV_per_atom": 66, "magnetic_order": "ferromagnetic", "kind_of_order_is_decided_in_this_method": false}, "notes_on_the_results": {"notes": ["The free electrons' plasma energy is 5.93 eV (6.4 across c and 4.9 along c). The plasmon is given for light polarised across c, where the crystal conducts best. That polarisation's ε₁ first rises through zero at 2.73 eV, but with an ε₂ of 7.1 that is too damped to count as a plasmon. The lowest zero that is sharp, or has little loss, is the plasmon at 12.60 eV.", "Up to 8 eV, the mean ε₂ of the transitions between bands has a local peak of 12 at 4.1 eV. For light polarised across c, the ε₂ of the transitions between bands is already over 1 at 0.3 eV, the lowest energy that is looked at, so no onset is given. A clear window, in which it stays under 1 just above the plasmon, is looked for only where the plasmon lies under 5 eV.", "Between 0.5 and 5 eV, a small sphere of it in water absorbs with its most prominent peak at 2.57 eV, where its cross-section for each volume is 36 μm² per μm³ and ε is −1.0 + 6.1i for the polarisation that absorbs most. By 5 eV that cross-section has risen further, to 51. The sphere's plasmon needs ε₁ near −3.5 and a small ε₂.", "From 5.45 eV to 6.71 eV, ε₁ is negative for one polarisation and positive for another, and that is the widest of several such stretches. But to count as hyperbolic it has to be larger in size than ε₂ in both, and no such range is 0.05 eV wide. Within that stretch it comes nearest at 6.41 eV, where ε is −2.5 + 6.4i across c and 3.0 + 7.8i along c.", "The remaining notes are on the crystal's structure and ground state.", "The crystal lies 66 meV per atom above another structure of this formula, one from OQMD in space group P6_3/mmc.", "Another structure of this formula, one from the Materials Project in space group Fm-3m, lies 39 meV per atom below the crystal.", "The magnetic order is undecided, since the lowest states are too close to rank with confidence. DFT often gives a metal weak moments that the real one lacks, so this one's may not be real."]}, "run_times": {"this_property": ["r²SCAN single point with independent-particle optics (4 atoms, 3,468 k-points, 1,734-point k-mesh for the optics, 63 bands, k·p interpolation between the k-points, spin-polarised): 3.0 min on 4 vCPUs (Intel Xeon)."]}}